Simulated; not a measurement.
{"formula": "TcAl6", "space_group": "Cmcm", "property": "Seebeck coefficient against doping and temperature", "of": {"carriers": "holes"}, "method": {"name": "Boltzmann equation at a constant relaxation time, on HSE06's bands with spin–orbit coupling, as our own script fitted them to its levels and r²SCAN's", "program": "The DFT code and BoltzTraP2 26.3.1", "known_error": "In our tests on five undoped semimetals at 300 K, it had the wrong sign in two, and missed the measured coefficients by 8 to 79 μV/K, while it gave another, Fe₂VAl, a false gap of about 1 eV. In later tests with the DFT code on ScAs and WSi₂, whose bands overlap by over 1 eV, it had the right signs, and missed their small coefficients by up to 7 μV/K. Our only test on a doped crystal whose bands overlap by over 0.1 eV in r²SCAN was Cu₃SbSe₄, which is really a semiconductor, and there it missed measured coefficients by up to 370 μV/K."}, "notes": ["Each mass is that of one parabolic band with as many holes and the same conductivity or Seebeck coefficient. Those are of the holes alone, and count the undoped crystal's own among them. The Seebeck mass is null where no such band was found.", "The values without an axis are for grains of all orientations side by side.", "While one sign of carrier conducts, the coefficient depends on how the relaxation time changes with energy, and not on its length. The second set of values has scattering in proportion to the density of states, which in doped crystals missed measurements by more, nearly always falling short, and sometimes had the wrong sign. Among undoped semimetals it had the measured sign in CoSi, NbP, NbAs, TaAs and ScAs, but on r²SCAN's bands not in Fe₂VAl.", "Doping only moves the Fermi level in the static crystal's bands, which is crude at 10²¹ per cm³. Phonon drag and polarons are left out, and whether the crystal can be so doped or so heated isn't calculated."], "caution": "Some of these results are doubtful; see the notes after them.", "values": {"seebeck_coefficient_microvolt_per_K": null}, "structure": {"cell": {"a": 7.585, "b": 6.549, "c": 8.958}, "sites": [["Tc", "4c", 0, 0.0423, 0.25], ["Al", "8e", 0.1761, 0, 0], ["Al", "8f", 0, 0.3652, 0.1002], ["Al", "8g", 0.1815, 0.7083, 0.25]], "relaxed_in": "r²SCAN", "starting_structure": "a calculated one from the Materials Project"}, "ground_state": {"method": "r²SCAN", "program": "dft", "energy_above_hull_meV_per_atom": 14, "magnetic_order": "none"}, "notes_on_the_results": {"notes": ["The fit to HSE06's levels misses by more than our check allows. The interpolation misses further points by about 16 meV, which is more than our check allows. So the figures are only a guide, and aren't counted as this crystal's values.", "The bands are r²SCAN's, corrected by a fit to HSE06's own levels at 84 k-points. Near the edges the fit misses a point that is left out of it by about 35 meV, on average.", "The bands have an overlap of 1.84 eV, against an overlap of 1.53 eV in r²SCAN with spin–orbit coupling. A narrow gap or an overlap can change much with the method, and these results with it.", "Within 0.3 eV of their top, the valence bands have maxima at a point near k = (0.01, 0.63, 0.5) (2 valleys) and at a point near k = (0.54, 0.43, 0.5) (4 valleys, 0.23 eV lower). Here k is in the reciprocal axes of the conventional cell. Valleys with a barrier of under 15 meV between them count as one.", "BoltzTraP2 interpolated the bands from 785 k-points that symmetry leaves distinct, and misses further points in and around the overlap by about 16 meV.", "If the real crystal has a gap, even HSE06 may leave it too narrow or closed, since the structure was relaxed without one, which can move the bonds that set it.", "The undoped crystal's own electrons and holes change the coefficient by 10 μV/K or more up to 10²¹ per cm³ at 300 K, up to 10²¹ at 600 K and up to 10²¹ at 900 K, and the second set's often at heavier doping and lower temperature too. Those values, of which some even have their sign reversed, hang on the overlap, and on giving electrons and holes the same relaxation time.", "The undoped values hang on the overlap, and the coefficient above all on the assumption that electrons and holes have the same relaxation time.", "No doping that was calculated gives the coefficient the carriers' own sign, so they have no power factor."]}, "run_times": {"this_property": ["r²SCAN+SOC single point with band energies, 10 runs (14 atoms, 256 k-points): from 13 s (bands at 12 k-points) to 41 s (bands at 129 k-points) on 16 vCPUs (AMD EPYC), summing to 4.7 min.", "Gaussian-process model of a hybrid's correction to the bands, 5 runs: 1 to 2 s each on 4 vCPUs (AMD EPYC), summing to 8 s.", "HSE06+SOC single point with band energies, 4 runs (14 atoms, 32 k-points, light settings): from 1.9 min (bands at 17 k-points) to 2.2 min (bands at 21 k-points) on 16 vCPUs (AMD EPYC), summing to 8.2 min.", "BoltzTraP2, band interpolation and Boltzmann transport (14 atoms, 18 bands, 785 irreducible k-points): 27 s on 4 vCPUs (AMD EPYC).", "BoltzTraP2, band interpolation and search for valleys (14 atoms, 18 bands, 785 irreducible k-points): 17 s on 4 vCPUs (AMD EPYC).", "Together these used 3.5 vCPU-hours."]}}